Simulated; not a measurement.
{"stack_from_the_bottom_up": "Mo(110) | about 15 Å of melt-quenched TiN | Mo(110)", "subject": "The electrical resistance and the adhesion of a thin melt-quenched film between two conductors, as at the floor of a via in a chip's wiring.", "series": ["Conductors on both sides of about 15 Å of melt-quenched TiN (what changes is the conductor)", "Films of melt-quenched TiN between two crystals of Mo(110) (what changes is the film's thickness)"], "method": {"structure": "Plane-wave PAW r²SCAN in our DFT code, at 0 K, with a smooth cutoff centred on 510 eV and no spin–orbit coupling. The slab has 234 atoms and 84 Å², with vacuum beyond it and a dipole correction. Its crystals share one plane lattice, at which each bulk was relaxed along the normal. Each lead's outer planes keep that bulk's spacing, and the upper ones move as one block. The rest was relaxed with 10 k-points in the plane and 0.2 eV of Gaussian smearing, without spin.", "search": "The film's atoms were placed at random and heated to 4750 K between frozen leads, at a chosen density, on the learned potential PET-MAD-XS. It was cooled at once or within up to 7 ps (with every mass set to 40 u), and then briefly warmed to 700 K with the leads and its thickness free. Of 45 such quenches, PET-MAD picked the lowest that kept both leads whole and were nowhere much ordered, or else the least ordered. r²SCAN relaxed 3, which can order one further, and its lowest is given. So they're small samples of a very fast quench, chosen against order, and neither the film's lowest form nor a deposited film.", "resistance": "Landauer transmission at zero bias between two semi-infinite perfect crystals, from plane-wave PAW DFT in our DFT code, in r²SCAN, PBEsol and LAK (the meta-GGA of Lebeda, Aschebrock and Kümmel), all on one structure. The junction's potential comes from a slab of 354 atoms, with about 15 Å or more of each crystal, k-points that span 38 Å or more, a Gaussian smearing of 0.1 eV and no search for lower electronic states. Each crystal's potential comes from a bulk run of its own. The plane waves fade out smoothly around 510 eV in r²SCAN, 480 eV in PBEsol and 570 eV in LAK. The conductance per area, G, is averaged over the electrons' energies at 300 K, with the atoms at rest, and is summed over 62 inequivalent k-points in r²SCAN, on a fixed mesh of 12×10. With G₁ and G₂ the perfect crystals' ballistic conductances, the specific resistance is 1/G − (1/G₁ + 1/G₂)/2, a formula that takes the arriving electrons' directions to be randomised. 1 fΩ m² is 10⁻¹⁵ Ω m².", "adhesion": "The stack is parted at the weakest rigid cut that was found, which may run through the film, along one of its faces or just inside a lead. The rigid work of separation leaves each half's atoms as they were. The potentials ranked 71 partings, and r²SCAN their best. The relaxed work is the same cut's, and is lowered by any energy that the quenched film frees by rearranging, so that cut or another may relax to much less. The whole film is also parted rigidly from each lead, which strips off any of its light atoms that have bonded to that lead, and can leave one with no neighbour. Each half keeps the stack's plane lattice, and for the relaxed work was shaken and relaxed by r²SCAN, with no search for reconstructions. The energies are single points with 22 k-points and 0.15 eV of smearing, extrapolated to none, each with a search for lower electronic states, which tries other magnetic orders in r²SCAN only. PBEsol and RPBE use r²SCAN's structures, scaled evenly to their own mean volume of the two leads."}, "checks_and_errors": {"resistance": "This method missed its lab check. On sharp joins of 27 pairs of elemental metals, the main method differed from the resistances measured in cold, mostly sputtered multilayers by a factor of 1.8 on average, with 16 too high, and several off by over threefold. A magnet counted by a quarter of the sum of its two spins' resistances. Without the 4 pairs that mix most in those samples the mean factor was 1.6. Where two pairs' measurements differ by over 75%, it ordered them rightly 83% of the time. Through a layer of h-BN it was many orders of magnitude under the one measurement, whose transferred sheet may not have been in clean contact. We found no usable measurement for a conducting liner, a residue or a compound's join. As a second code, SIESTA with TBtrans repeated 88 of our smaller junctions in PBEsol, on the same structures and by the same formula. Of those, 53 had a liner or residue, and 81 were drawn at random. It gave no result on 2 more. It hadn't finished 2 more. Our DFT code's whole resistance differed from SIESTA's by a median 1.9%, and by at most 17%.", "adhesion": "Works of adhesion missed our lab check, on 12 similar pairs, nearly all with Cu. Clean cells at 0 K differed from the measurements, most of which were made hot, by 99% of their size on average (10 too high).", "our_tests_of_these_stacks": "In 12 stacks without a quenched film, longer leads with refined k-points moved the resistance by under 4%, but by 9% through graphene, and in eight denser k-points moved the work by under 1%. The other samples show how much the arrangement matters. No wider repeat or slower quench was tried.", "limits": "Each sample is one small periodic patch, whose atoms are at rest. Semilocal functionals can make an oxide or a nitride conduct too well."}, "layers_in_r²SCAN": {"lower Mo": {"crystal": "bcc", "surface_cells": 12, "principal_strains_in_the_plane_percent": [0.0, 0.0], "strain_along_the_normal_percent": 0.0}, "TiN": {"atoms": {"Ti": 57, "N": 57}, "atoms_per_nm2": 135.3, "range_of_their_heights_A": 14.53}, "upper Mo": {"crystal": "bcc", "surface_cells": 12, "principal_strains_in_the_plane_percent": [0.0, 0.0], "strain_along_the_normal_percent": 0.0, "least_angle_between_its_closest_rows_and_those_of_the_crystal_below_deg": 0}}, "resistance": {"by_method": {"r²SCAN": {"specific_resistance_fOhm_m2": 5.08, "conductance_per_fOhm_m2": 0.1681, "perfect_crystal's_ballistic_conductance_per_fOhm_m2": 1.16, "percent_of_channels_reflected": 85.5, "change_in_the_resistance_on_every_other_k_point_percent": -0.5}, "PBEsol": {"specific_resistance_fOhm_m2": 4.66, "conductance_per_fOhm_m2": 0.182, "perfect_crystal's_ballistic_conductance_per_fOhm_m2": 1.2, "percent_of_channels_reflected": 84.8, "change_in_the_resistance_on_every_other_k_point_percent": 0.8}, "LAK": {"specific_resistance_fOhm_m2": 5.41, "conductance_per_fOhm_m2": 0.1586, "perfect_crystal's_ballistic_conductance_per_fOhm_m2": 1.12, "percent_of_channels_reflected": 85.8, "change_in_the_resistance_on_every_other_k_point_percent": -0.6}}, "range_across_methods_as_percent_of_their_mean": 14.8, "what_it_adds_to_a_via_of_10_by_10_nm_in_r²SCAN_ohm": 50.8}, "adhesion": {"the weakest cut": {"rigid_work_of_separation_J_m2": {"r²SCAN": 4.5, "PBEsol": 4.75, "RPBE": 3.75}, "relaxed_work_of_separation_J_m2": {"r²SCAN": 3.47, "PBEsol": 3.78, "RPBE": 2.78}, "where": "The cut leaves 1 N of the film below it and 57 Ti + 56 N above.", "work_functions_of_the_relaxed_faces_in_r²SCAN_eV": {"lower half": 4.66, "upper half": 4.18}}, "lower Mo | TiN": {"rigid_work_of_parting_the_whole_film_from_that_lead_J_m2": {"r²SCAN": 4.59, "PBEsol": 4.88, "RPBE": 3.84}}, "TiN | upper Mo": {"rigid_work_of_parting_the_whole_film_from_that_lead_J_m2": {"r²SCAN": 5.84, "PBEsol": 6.1, "RPBE": 4.91}}}, "other_samples": [{"r²SCAN_energy_over_the_given_form_J_m2": 0.377, "r²SCAN_specific_resistance_fOhm_m2": 5.79, "r²SCAN_rigid_work_of_separation_J_m2": 4.36, "r²SCAN_relaxed_work_of_separation_J_m2": 2.79, "notes": ["The film is disordered, apart from any layering.", "The cut leaves 1 N of the film below it and 57 Ti + 56 N above.", "As the halves relaxed, 13 of the film's 114 atoms moved by over 0.5 Å, and the furthest went 1.5 Å."]}, {"r²SCAN_energy_over_the_given_form_J_m2": 0.586, "r²SCAN_specific_resistance_fOhm_m2": 5.47, "r²SCAN_rigid_work_of_separation_J_m2": 4.77, "r²SCAN_relaxed_work_of_separation_J_m2": 3.35, "notes": ["The film is partly ordered.", "The cut leaves 51 Ti + 49 N of the film below it and 8 N + 6 Ti above.", "As the halves relaxed, 11 of the film's 114 atoms moved by over 0.5 Å, and the furthest went 1.3 Å."]}], "with_copper_for_comparison": {"Cu(111) | about 15 Å of melt-quenched TiN | Cu(111)": {"specific_resistance_fOhm_m2": {"r²SCAN": 4.85, "PBEsol": 4.56, "LAK": 5.03}, "rigid_work_of_separation_J_m2": {"r²SCAN": 2.39, "PBEsol": 2.61, "RPBE": 1.78}, "notes": ["The cut parts the whole film cleanly from the lower lead."]}}, "bonds_and_charges_in_r²SCAN": {"TiN": {"its_atoms": {"Ti": {"atoms": 57, "mean_bader_charge_e": 1.64}, "N": {"atoms": 57, "mean_bader_charge_e": -1.72}}, "their_neighbours": {"N-N": {"shortest_A": 2.51}, "N-Ti": {"shortest_A": 1.84, "within_2.59_A": {"for_each_atom": 4.8, "mean_A": 2.12}}, "N-Mo": {"shortest_A": 1.96, "within_2.59_A": {"for_each_atom": 0.5, "mean_A": 2.14}}, "Ti-N": {"shortest_A": 1.84, "within_2.59_A": {"for_each_atom": 4.8, "mean_A": 2.12}}, "Ti-Ti": {"shortest_A": 2.54, "within_3.48_A": {"for_each_atom": 8.9, "mean_A": 3.04}}, "Ti-Mo": {"shortest_A": 2.56, "within_3.48_A": {"for_each_atom": 1.0, "mean_A": 3.02}}}, "the_leads'_atoms_that_it_touches_beyond_that_range": {"Mo": {"atoms": 24, "mean_bader_charge_e": 0.17}}}, "the leads' deeper relaxed planes": {"lower Mo": {"Mo": {"atoms": 24, "mean_bader_charge_e": 0.02}}, "upper Mo": {"Mo": {"atoms": 24, "mean_bader_charge_e": 0.02}}}, "net_bader_charge_e_per_nm2": {"lower Mo": 1.5, "TiN": -5.3, "upper Mo": 3.9}}, "notes": ["The film is disordered, apart from any layering: in its most ordered slice of 16 heavy atoms, the strongest Bragg peak off the normal has 0.82 of a lattice's amplitude, against 0.73 for random places.", "Of its 57 N atoms, the lower lead bonds to 6 and the upper to 7.", "As the halves relaxed, 1 of the film's 114 atoms moved by over 0.5 Å, and the furthest went 1.2 Å.", "r²SCAN found moments of up to 0.6 μB in the upper half and 0.8 μB in the rigid upper half, counting the slab's far faces.", "RPBE found moments of up to 0.3 μB in the upper half and 0.6 μB in the rigid upper half, counting the slab's far faces.", "PBEsol found moments of up to 0.4 μB in the rigid upper half, counting the slab's far faces."], "structure": {"about": "The relaxed slab. Its first 24 atoms and its next 24 are perfect crystal, which the lower and the upper lead continue.", "cell_A": [[8.9117, 0.0, 0.0], [-4.4559, 9.4523, 0.0], [0.0, 0.0, 48.0]], "atoms_A": [["Mo", 4.456, 3.151, 8.728], ["Mo", 6.684, 1.575, 8.728], ["Mo", 0.0, 0.0, 8.728], ["Mo", -2.228, 7.877, 8.728], ["Mo", 0.0, 6.302, 8.728], ["Mo", 2.228, 4.726, 8.728], ["Mo", 2.228, 1.575, 8.728], ["Mo", 4.456, 0.0, 8.728], ["Mo", 2.228, 7.877, 8.728], ["Mo", 4.456, 6.302, 8.728], ["Mo", -2.228, 4.726, 8.728], ["Mo", 0.0, 3.151, 8.728], ["Mo", 4.456, 1.575, 6.5], ["Mo", 6.684, 0.0, 6.5], ["Mo", 4.456, 7.877, 6.5], ["Mo", -2.228, 6.302, 6.5], ["Mo", 0.0, 4.726, 6.5], ["Mo", 2.228, 3.151, 6.5], ["Mo", 2.228, 0.0, 6.5], ["Mo", 0.0, 7.877, 6.5], ["Mo", 2.228, 6.302, 6.5], ["Mo", 4.456, 4.726, 6.5], ["Mo", 6.684, 3.151, 6.5], ["Mo", 0.0, 1.575, 6.5], ["Mo", 2.678, 1.024, 39.178], ["Mo", 0.45, 8.901, 39.178], ["Mo", 2.678, 7.326, 39.178], ["Mo", 4.906, 5.75, 39.178], ["Mo", -1.778, 4.175, 39.178], ["Mo", 0.45, 2.6, 39.178], ["Mo", -4.006, 8.901, 39.178], ["Mo", -1.778, 7.326, 39.178], ["Mo", 0.45, 5.75, 39.178], ["Mo", 2.678, 4.175, 39.178], ["Mo", 4.906, 2.6, 39.178], ["Mo", 7.134, 1.024, 39.178], ["Mo", 2.678, 2.6, 41.406], ["Mo", 4.906, 1.024, 41.406], ["Mo", 2.678, 8.901, 41.406], ["Mo", 4.906, 7.326, 41.406], ["Mo", -1.778, 5.75, 41.406], ["Mo", 0.45, 4.175, 41.406], ["Mo", 0.45, 1.024, 41.406], ["Mo", -1.778, 8.901, 41.406], ["Mo", 0.45, 7.326, 41.406], ["Mo", 2.678, 5.75, 41.406], ["Mo", 4.906, 4.175, 41.406], ["Mo", 7.134, 2.6, 41.406], ["Mo", 4.512, 7.778, 15.557], ["Mo", -2.17, 6.205, 15.515], ["Mo", 0.079, 4.701, 15.357], ["Mo", 2.261, 3.148, 15.289], ["Mo", 4.411, 1.57, 15.414], ["Mo", 6.782, 0.136, 15.475], ["Mo", 2.221, 6.276, 15.492], ["Mo", 4.395, 4.688, 15.303], ["Mo", 6.602, 3.196, 15.351], ["Mo", 0.087, 1.604, 15.511], ["Mo", -2.357, 9.364, 15.266], ["Mo", 0.001, 7.972, 15.452], ["Mo", 4.461, 6.304, 13.24], ["Mo", -2.22, 4.769, 13.149], ["Mo", -0.031, 3.14, 13.186], ["Mo", 2.207, 1.567, 13.145], ["Mo", 0.024, 9.442, 13.203], ["Mo", 2.251, 7.867, 13.237], ["Mo", 2.226, 4.725, 13.137], ["Mo", 4.467, 3.153, 13.153], ["Mo", 6.689, 1.565, 13.185], ["Mo", 4.427, 9.434, 13.169], ["Mo", -2.23, 7.862, 13.177], ["Mo", 0.014, 6.299, 13.236], ["Mo", 4.457, 4.733, 10.947], ["Mo", 6.687, 3.149, 10.948], ["Mo", -0.006, 1.572, 10.953], ["Mo", 2.233, -0.008, 10.963], ["Mo", 0.007, 7.874, 10.959], ["Mo", 2.23, 6.304, 10.98], ["Mo", 2.222, 3.15, 10.95], ["Mo", 4.46, 1.573, 10.954], ["Mo", 6.68, -0.008, 10.959], ["Mo", 4.454, 7.875, 10.965], ["Mo", -2.229, 6.301, 10.96], ["Mo", 0.002, 4.728, 10.952], ["Mo", -1.753, 5.785, 32.4], ["Mo", 0.459, 4.092, 32.481], ["Mo", 2.755, 2.643, 32.498], ["Mo", 4.935, 1.077, 32.589], ["Mo", 2.719, 8.744, 32.477], ["Mo", 4.981, 7.386, 32.46], ["Mo", 4.925, 4.309, 32.455], ["Mo", 7.042, 2.777, 32.451], ["Mo", 0.34, 1.068, 32.515], ["Mo", -1.817, 8.96, 32.377], ["Mo", 0.341, 7.313, 32.679], ["Mo", 2.548, 5.679, 32.308], ["Mo", -1.816, 7.331, 34.761], ["Mo", 0.462, 5.737, 34.731], ["Mo", 2.691, 4.157, 34.694], ["Mo", 4.907, 2.63, 34.747], ["Mo", 7.117, 1.017, 34.723], ["Mo", -4.012, 8.907, 34.747], ["Mo", 4.889, 5.769, 34.671], ["Mo", -1.779, 4.175, 34.698], ["Mo", 0.434, 2.592, 34.72], ["Mo", 2.661, 1.004, 34.724], ["Mo", 0.435, 8.912, 34.743], ["Mo", 2.683, 7.313, 34.71], ["Mo", -1.771, 8.909, 36.953], ["Mo", 0.453, 7.327, 36.957], ["Mo", 2.689, 5.758, 36.943], ["Mo", 4.907, 4.18, 36.94], ["Mo", 7.138, 2.606, 36.951], ["Mo", 0.448, 1.019, 36.953], ["Mo", 4.898, 7.331, 36.957], ["Mo", -1.79, 5.758, 36.935], ["Mo", 0.446, 4.169, 36.949], ["Mo", 2.672, 2.608, 36.941], ["Mo", 4.906, 1.028, 36.957], ["Mo", 2.67, 8.905, 36.951], ["Ti", 5.28, 4.756, 21.192], ["N", 2.614, 2.662, 20.691], ["N", 7.868, 1.878, 28.671], ["N", -0.34, 7.299, 29.074], ["Ti", -0.832, 4.569, 20.18], ["N", 5.543, 5.964, 31.051], ["Ti", 6.683, 1.966, 20.58], ["N", 2.595, 0.043, 25.237], ["N", 5.146, 7.242, 17.822], ["Ti", -3.729, 8.505, 25.226], ["N", -1.493, 6.272, 19.143], ["Ti", 0.44, 2.856, 27.51], ["Ti", 1.898, 7.91, 25.036], ["N", 0.347, 8.009, 18.548], ["N", 1.817, 6.07, 23.885], ["Ti", 2.312, 1.449, 17.456], ["Ti", 3.009, 4.724, 24.64], ["Ti", -1.011, 7.559, 25.375], ["Ti", 5.291, 0.433, 22.493], ["Ti", 0.46, 8.613, 30.372], ["Ti", 1.182, 0.684, 29.939], ["Ti", 4.501, 9.149, 20.605], ["N", 0.685, 6.682, 26.388], ["N", 5.795, 2.744, 22.067], ["Ti", 0.149, 6.011, 17.887], ["Ti", -0.721, 5.878, 27.729], ["N", -1.058, 4.299, 31.062], ["N", 0.008, 2.364, 23.86], ["Ti", 2.535, 4.371, 17.746], ["N", 2.304, 6.243, 17.609], ["N", 1.096, 2.432, 31.221], ["N", -2.953, 6.699, 25.591], ["N", 5.258, 1.147, 30.657], ["Ti", 8.48, 0.513, 23.048], ["N", 4.192, 0.764, 27.616], ["Ti", 4.945, 0.573, 18.012], ["N", -1.758, 5.457, 21.834], ["Ti", -2.022, 7.121, 20.848], ["Ti", -2.284, 7.375, 29.8], ["N", 3.96, 4.782, 19.368], ["N", 4.97, 0.982, 20.022], ["N", -3.746, 8.51, 28.739], ["Ti", 0.201, 4.974, 25.21], ["N", 0.608, 4.649, 28.719], ["N", 1.634, 0.189, 19.187], ["N", -1.48, 4.649, 16.814], ["Ti", 4.98, 3.153, 23.758], ["Ti", 0.322, 5.813, 30.346], ["N", 7.089, 0.068, 21.682], ["N", -1.138, 3.871, 26.788], ["Ti", 4.896, 6.806, 27.426], ["N", 5.12, 3.163, 28.691], ["N", 2.045, 2.053, 28.557], ["Ti", 8.072, 0.07, 27.543], ["Ti", -4.349, 9.218, 17.874], ["N", 5.281, 2.675, 25.838], ["Ti", -2.555, 5.888, 23.704], ["Ti", 2.093, 4.702, 20.58], ["Ti", -1.623, 9.069, 23.24], ["Ti", 2.056, 8.066, 17.617], ["N", 6.018, 1.724, 16.785], ["N", 1.768, 7.174, 31.119], ["N", 0.875, 4.406, 19.024], ["Ti", 3.875, 1.607, 29.442], ["Ti", 3.412, 6.814, 22.586], ["N", 3.469, 4.011, 31.034], ["Ti", 2.17, 0.399, 27.279], ["Ti", 5.996, 4.655, 26.179], ["N", -2.648, 5.643, 28.362], ["N", 1.377, 0.459, 22.088], ["N", 2.085, 6.658, 21.037], ["N", 2.101, 8.917, 28.986], ["Ti", 7.466, 2.379, 25.323], ["N", 1.724, 3.802, 26.082], ["Ti", 1.461, 2.556, 22.311], ["Ti", 4.609, 0.754, 25.42], ["Ti", -1.802, 8.004, 17.911], ["N", 0.362, 1.034, 26.285], ["N", -0.349, 2.363, 20.922], ["N", 4.467, 5.178, 23.103], ["Ti", 2.939, 0.61, 20.591], ["N", 3.571, 0.022, 16.69], ["Ti", 7.102, 1.015, 30.277], ["N", 6.455, 0.182, 26.252], ["N", 3.384, 6.142, 28.789], ["N", 6.891, 4.154, 24.378], ["Ti", 3.392, 7.734, 29.86], ["N", 3.703, 8.251, 23.982], ["N", 3.095, 8.776, 19.131], ["Ti", 5.981, 1.801, 27.54], ["Ti", 1.382, 8.4, 20.361], ["N", -1.548, 9.295, 30.337], ["Ti", 7.44, 2.844, 17.744], ["Ti", 3.763, 6.748, 19.318], ["Ti", 3.554, 3.094, 27.118], ["N", 2.904, 2.874, 23.697], ["Ti", 0.417, 6.367, 22.51], ["Ti", 5.913, 5.295, 18.148], ["N", 0.241, 1.857, 17.583], ["N", -0.531, 8.363, 21.527], ["Ti", -1.642, 3.827, 29.17], ["Ti", 0.703, 8.399, 27.63], ["Ti", 1.647, 2.057, 25.056], ["Ti", 4.145, 2.826, 19.488], ["N", 3.956, 5.069, 26.432], ["Ti", 1.913, 3.589, 29.92], ["N", 0.335, 8.622, 24.064], ["Ti", 4.663, 4.889, 29.577], ["N", 0.625, 4.463, 21.898], ["N", 6.388, 3.61, 19.366], ["Ti", 2.164, 5.474, 27.381], ["Ti", -1.129, 3.625, 22.645], ["Ti", 0.922, 2.341, 19.423], ["N", 4.903, 7.201, 20.978]]}, "run_times": ["r²SCAN relaxation of a bulk crystal, in our DFT code (1 atoms): 5 s on 8 vCPUs (AMD EPYC).", "r²SCAN relaxation of the bulk crystals on their common plane lattice, in our DFT code (1 atoms): 9 s on 8 vCPUs (AMD EPYC).", "melting and quenching of the film with the learned potentials PET-MAD-XS and PET-MAD (234 atoms): 2,168 s on 16 vCPUs (AMD EPYC).", "r²SCAN relaxation of the stack, in our DFT code, 3 runs (234 atoms): 92 to 238 s each on one H200.", "r²SCAN single point, in our DFT code, 30 runs (60 to 234 atoms): 42 to 693 s each on one H200.", "search for the weakest rigid cut with the learned potentials PET-MAD-XS and PET-MAD, 3 runs (234 atoms): 156 to 222 s each on 16 vCPUs (AMD EPYC).", "r²SCAN relaxation of one of the parted halves, in our DFT code, 9 runs (61 to 173 atoms): 12 to 81 s each on one H200.", "PBEsol relaxation of a bulk crystal, in our DFT code (1 atoms): 5 s on 8 vCPUs (AMD EPYC).", "PBEsol single point, in our DFT code, 9 runs (60 to 234 atoms): 20 to 82 s each on one H200.", "RPBE relaxation of a bulk crystal, in our DFT code (1 atoms): 5 s on 8 vCPUs (AMD EPYC).", "RPBE single point, in our DFT code, 9 runs (60 to 234 atoms): 21 to 84 s each on one H200.", "r²SCAN transmission in our DFT code, 3 runs (354 atoms): 182 to 183 s each on one H200.", "PBEsol transmission in our DFT code (354 atoms): 163 s on one H200.", "LAK transmission in our DFT code (354 atoms): 213 s on one H200."]}